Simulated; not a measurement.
{"formula": "Rb2Li4Gd4S9", "space_group": "C2/m", "property": "refractive index and optical absorption", "method": {"name": "r²SCAN by independent particles, moved to HSE06's gap, without excitons, local fields, phonons or spin–orbit coupling", "program": "dft", "known_error": "We have no test on magnets, and in our tests on 54 other crystals with direct gaps over 1.2 eV, it missed the refractive index measured below the gap by 3% on average."}, "notes": ["In a magnet one shift for all transitions is crude, and those within an ion's own shell, which colour many such crystals, are missing. r²SCAN misplaces the f levels of Gd, so the transitions from or to them are unreliable.", "The onsets share the error of HSE06's gap. In our tests on 150 semiconductors to which it gave 1 to 4 eV, HSE06 missed the measured gap by 0.3 eV on average, and was up to about 1 eV too narrow in ionic ones.", "Coordinates of k are in the reciprocal axes of the conventional cell.", "The remaining notes are on the crystal's structure and ground state.", "The gap in r²SCAN is typically 20 to 30% too narrow, by our tests.", "r²SCAN can choose the wrong magnetic order, or give one to a crystal that really has none."], "structure": {"cell": {"a": 14.217, "b": 4.065, "c": 16.334, "beta": 109.57}, "sites": [["Rb", "4i", 0.0238, 0, 0.7743], ["Li", "4i", 0.2563, 0, 0.2303], ["Li", "4i", 0.4378, 0, 0.5462], ["Gd", "4i", 0.2338, 0, 0.6054], ["Gd", "4i", 0.3467, 0, 0.9484], ["S", "2a", 0, 0, 0], ["S", "4i", 0.1447, 0, 0.4256], ["S", "4i", 0.2935, 0, 0.0976], ["S", "4i", 0.3375, 0, 0.7792], ["S", "4i", 0.3871, 0, 0.3777]], "relaxed_in": "r²SCAN", "starting_structure": "a guess, made by putting other elements into another crystal's structure, and relaxing or resizing it with learned potentials"}, "values": {"refractive_index_at_long_wavelengths": 2.19, "electronic_permittivity": 4.8, "refractive_index_at_589_nm": 2.3, "refractive_index_at_589_nm_by_polarisation": {"perpendicular to the bc plane": 2.24, "along b": 2.32, "along c": 2.33}, "birefringence_at_long_wavelengths": 0.069, "birefringence_at_589_nm": 0.084, "abbe_number": 15, "onset_of_direct_absorption_at_1_per_μm_eV": 3.3, "onset_above_band_gap_eV": 0.42, "onset_of_direct_absorption_at_10_per_μm_eV": 3.82, "direct_absorption_at_589_nm_per_μm": 0, "efficiency_of_an_ideal_solar_cell_0.5_μm_thick_by_direct_absorption_percent": 2.2}, "ground_state": {"method": "r²SCAN", "program": "dft", "energy_above_hull_meV_per_atom": 5, "magnetic_order": "antiferromagnetic"}, "notes_on_the_results": {"notes": ["Every transition is moved up by 0.57 eV, which makes the least direct gap 2.91 eV, as in HSE06. The band gap in HSE06 is 2.88 eV, and without phonons nothing is absorbed between the two.", "The transition across r²SCAN's least direct gap, at the zone-boundary point k = (1, 0, 0), is forbidden or nearly so: its Kane energy 2|p|²/m is under 0.01 eV. The first transition at that point whose mean Kane energy is 1 eV or more lies 0.79 eV higher.", "Direct absorption that is under 1 per μm, but can still matter in a thick piece, begins at the least direct gap of 2.91 eV.", "Some polarisation reaches 1 per μm at 3.17 eV, and at 3.68 eV all of them do, a spread of 0.51 eV. The first polarisation lies along b and the last at 8° from c, 90° apart. In between, the strongest absorption falls back to 1.4 per μm, at 3.26 eV.", "Up to 10 eV, the mean ε₂, smoothed by 0.1 eV, has peaks of 5.5 at 4.9 eV and 6.4 at 7.3 eV.", "Sunlight (AM1.5G) offers 2.6 mA/cm² above the band gap of 2.88 eV, of which a film 500 nm thick on a mirror, with no reflection at its front, absorbs 0.9. With only the radiative loss of a perfect absorber with that gap, a film's efficiency would be 2.2%."]}, "run_times": {"this_property": ["HSE06 single point with band energies (19 atoms, 25 k-points, bands at 4 k-points, spin-polarised): 2.3 min on 16 vCPUs (Intel Xeon).", "r²SCAN single point with independent-particle optics (19 atoms, 108 k-points, 209 bands, k·p interpolation between the k-points, spin-polarised): 97 s on 16 vCPUs (AMD EPYC).", "r²SCAN single point with independent-particle optics (19 atoms, 108 k-points, 1 k-point for the optics, 81 empty bands, spin-polarised): 82 s on 16 vCPUs (AMD EPYC).", "Together these used 85 vCPU-minutes."]}}